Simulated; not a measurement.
{"formula": "Li2YPuO6", "space_group": "R-3", "property": "relaxed structure and formation energy", "method": {"name": "r²SCAN", "program": "dft", "known_error": "On compounds of Pa to Cm in our tests, with or without rVV10, it missed over 50 measured formation enthalpies by 0.07 to 0.08 eV per atom and 147 volumes by 2.2% on average."}, "notes": ["A learned potential took the relaxation's first steps, and DFT finished it. No distortion of lower symmetry was looked for, except any that an order of spins or orbitals brings, so the crystal may be unstable against one.", "The values with spin–orbit coupling rest on a further run, with no atom moved and the spins started along c. All the others leave it out. With Pa to Cm we haven't tested the coupling's effect on the formation energy against measurement, and it can differ much between functionals and between programs.", "The hull is built from a list of measured and predicted phases of these elements, in the same method. Most of those were relaxed by a learned potential and then loosely by DFT, which in a few left the potential's cell as it was.", "In our tests the cohesive energies of 22 transition metals missed by 0.4 eV per atom on average, and a compound carries its elements' errors in proportion.", "In our tests the cohesive energies of Th to Cm missed by up to 1 eV per atom.", "The density takes Pu's mass number as 244.", "The formation energy is relative to bcc Li, hcp Y (ferromagnetic in r²SCAN, unlike the real metal; the moments lower that metal by about 40 meV per Y atom), distorted δ-Pu (not its usual form, antiferromagnetic in r²SCAN, unlike the real metal) and O₂ molecules.", "Our list of phases has no other structure of this formula, so none was compared.", "A partly filled 5f shell has several states in r²SCAN, and a calculation can end in one that is up to 0.1 eV per atom above the lowest, with another gap and another ranking of the magnetic orders.", "The moments on plutonium are the spins alone, without the orbital moment, which opposes the spin and is usually as large or larger. The real moments on plutonium, and their order, may be quite different, or they may vanish.", "Plutonium has no stable isotope, so this crystal is radioactive.", "Its gap is called direct or indirect in the zone of the magnetic cell, which is twice as large as the crystal's primitive cell and folds its bands. r²SCAN puts the filled 5f levels of plutonium too high and the empty ones too low, so the real gap may be much wider than r²SCAN's, as it was by 1.5 to 2 eV in our tests of three dioxides.", "With spin–orbit coupling a gap in r²SCAN is usually too narrow, so it needn't be nearer the real one than the gap without.", "r²SCAN can choose the wrong magnetic order, or give one to a crystal that really has none."], "values": {"formation_energy_eV_per_atom": -2.739, "energy_above_hull_meV_per_atom": 53, "cohesive_energy_eV_per_atom": 5.49, "band_gap_eV": 2.14, "gap_is_direct": false, "least_direct_gap_eV": 2.18, "density_g_per_cm3": 5.93, "volume_Å3_per_atom": 12.39, "magnetic_order": "antiferromagnetic", "kind_of_order_is_decided_in_this_method": true, "net_moment_μB_per_formula_unit": 0.0, "formation_energy_with_spin_orbit_eV_per_atom": -2.806, "band_gap_with_spin_orbit_eV": 1.69, "dimensions_of_bonding": 3, "is_polar": false, "nearest_neighbours_Å": {"Li–O": 1.97, "Pu–O": 2.0, "Y–O": 2.27}, "neighbours": {"Li": "6 O (3 at 1.97 and 3 at 2.40 Å) [LiO₆ octahedron, uneven bonds, angles 78 to 112°]", "Y": "6 O at 2.27 Å [YO₆ octahedron, angles 83 to 97°]", "Pu": "6 O at 2.00 Å [PuO₆ octahedron]", "O": "2 Li at 1.97 and 2.40 Å, 1 Pu at 2.00 Å and 1 Y at 2.27 Å"}, "shortest_distances_of_other_pairs_Å": {"Li–Pu": 3.1, "Li–Y": 3.11, "Li–Li": 3.23, "Y–Pu": 3.99}, "lowest_mixture_of_other_formulas": [{"formula": "Li5PuO6", "space_group": "C2/m", "share_of_atoms": 0.48, "formation_energy_eV_per_atom": -2.358, "structure_is_from": "Alexandria"}, {"formula": "YPuO4", "space_group": "R-3m", "share_of_atoms": 0.312, "formation_energy_eV_per_atom": -3.519, "structure_is_from": "OQMD"}, {"formula": "Y6PuO12", "space_group": "R-3", "share_of_atoms": 0.152, "formation_energy_eV_per_atom": -3.687, "structure_is_by_analogy": true}, {"formula": "O2", "space_group": "C2/m", "share_of_atoms": 0.056, "formation_energy_eV_per_atom": -0.028, "structure_is_from": "the Materials Project"}], "energy_above_that_mixture_meV_per_atom": 53}, "structure": {"cell": {"a": 5.279, "c": 15.405}, "sites": [["Li", "6c", 0, 0, 0.2018], ["Y", "3a", 0, 0, 0], ["Pu", "3b", 0, 0, 0.5], ["O", "18f", 0.0094, 0.3627, 0.2388]], "relaxed_in": "r²SCAN", "before_relaxation": {"source": "a calculated one from the Alexandria database", "space_group": "R-3", "cell": {"a": 5.345, "c": 15.58}, "sites": [["Li", "6c", 0, 0, 0.2004], ["Y", "3a", 0, 0, 0], ["Pu", "3b", 0, 0, 0.5], ["O", "18f", 0.0086, 0.3659, 0.2386]]}}, "notes_on_the_results": {"notes": ["Through its 6 O, Li shares a face with 1 Y, edges with 3 Li and 3 Pu, and corners with 3 Y. Through its 6 O, Y shares faces with 2 Li, and corners with 6 Li and 6 Pu. Through its 6 O, Pu shares edges with 6 Li, and corners with 6 Y."]}, "run_times": {"relaxation_and_ground_state": ["The learned potential PET-OMat, first guess at the structure, which DFT may not use (10 atoms): 8 s on 4 vCPUs (AMD EPYC).", "r²SCAN single point, 4 runs: from 5 s (10 atoms, 4×4×4 k-mesh, light settings) to 15 s (20 atoms, 32 k-points, spin-polarised, light settings) on 4 vCPUs (Intel Xeon), summing to 43 s.", "r²SCAN single point, 9 runs (spin-polarised): from 10 s (20 atoms, 32 k-points, light settings) to 29 s (10 atoms, 81 k-points) on 16 vCPUs, summing to 2.5 min.", "r²SCAN relaxation (10 atoms, 81 k-points, spin-polarised, 7 steps): 33 s on 16 vCPUs (Intel Xeon).", "r²SCAN single point with band energies, 3 runs (20 atoms, 196 k-points, spin-polarised): from 21 s (bands at 15 k-points) to 27 s (bands at 47 k-points) on 16 vCPUs (Intel Xeon), summing to 70 s.", "r²SCAN single point with band energies (20 atoms, 32 k-points, bands at 10 k-points, spin-polarised): 30 s on 4 vCPUs (Intel Xeon).", "r²SCAN+SOC single point with band energies, 2 runs (20 atoms, 32 k-points): 62 s (bands at 10 k-points) and 7.5 min (with a search for the band edges over many further k-points) on 16 vCPUs.", "Together these used 3.5 vCPU-hours."]}}